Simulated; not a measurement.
{"property": "core-level binding energies and their shifts (XPS)", "surface": "hydroxylated α-Al₂O₃(0001), with 15.3 bridging OH per nm²", "species": "What this step leaves on the surface.", "step": "Surface group's replacement, on hydroxylated α-Al₂O₃(0001), with 15.3 bridging OH per nm²: EtSH replaces a surface OH with SEt, releasing H₂O", "equation": "OH* + EtSH → SEt* + H₂O", "notation": "A star marks what is bound to the surface.", "molecules": ["EtSH, ethanethiol", "H₂O, water"], "structure_from": "r²SCAN+rVV10 in our DFT code relaxed it, after a search with a learned potential. In that functional the step's energy is +1.22 eV, where a negative one is downhill. That doesn't show that the step occurs, and the product may have lower forms.", "series": ["Core levels after a step on several surfaces: EtSH replaces a surface OH with SEt, releasing H₂O, changing the surface", "Core levels after a step on hydroxylated α-Al₂O₃(0001), with 15.3 bridging OH per nm²: HY replaces a surface OH with Y, releasing H₂O, changing the molecule HY"], "slab": "The slab was cut from the bulk crystal, with 4 Al–O₃–Al layers, of which the lowest is held. Each outer Al was replaced by three H. Its back is bare and relaxed. Here its cell has 49 Al, 83 O, 25 H, 2 C and S in all, on 1.37 nm², which makes 0.73 of the added species per nm².", "definition": "A binding energy is the energy that takes one electron out of that atom's core shell, with the other electrons relaxed and the nuclei held, as in the main line of an X-ray photoelectron spectrum (XPS). It counts from the clean face's vacuum level, with the substrate's own lines held where they are on the clean face, as spectra are aligned in practice. A measured spectrum counts from the sample's Fermi level, and so lies several eV lower, so it's the distances between the lines here, the substrate's included, that compare with one. A shift is this line less the other, so that a positive one is a higher binding energy. Its initial-state part is the change in the depth of the shell's Kohn–Sham level without a hole, and its final-state part is the rest, which is negative where the hole is better screened. Satellites, multiplets and vibrations are left out.", "method": "Plane-wave PAW DFT in VASP 6.6.1, in r²SCAN, HSE06 and PBEsol, all on that one structure, with a cutoff of 450 eV, real-space projectors, Gaussian smearing of 0.05 eV, the Γ point, and the Coulomb kernel cut off across the vacuum. The PAW files are Al_GW, O, H, C and S_GW. Each energy is the difference of two self-consistent total energies, with and without the hole (ΔSCF). The hole is spherical and has no spin, and the rest of the core is frozen. The runs have no spin. The electron leaves the slab. Our own classical correction turns the thin slab, with a hole in every cell, into a thick solid with one hole. It treats the hole as a charge in a layered dielectric (after Komsa and Pasquarello, Phys. Rev. Lett. 110, 095505, 2013), whose permittivity is the slab's own answer to a field in r²SCAN. With a hole the bands' fillings are held, with few or no empty bands, so VASP's warnings of too few bands and of their order are expected. The energy is minimised until a step gains under 3 meV, or for at most 16 steps (twice, if those still gain over 30), in PBEsol from the ground state's orbitals, and then in each other functional from the last one's. That aims at the state which grows out of the ground state, though where the hole pulls an empty level down, electrons can drift into it. Charges are Bader's, from critic2, and count the hole's own. They're only a rough guide to a shift, since a hole makes its atom's basin swell, and the border between two atoms of one element moves easily. So a species' gain of Bader electrons overstates what the hole draws from the slab, most of all where its atom is bonded to the surface. A bond here is a distance within about 0.4 Å of the sum of two covalent radii.", "scale": "The calculation gives only differences, so each functional is made to match one measured line of each element, which no shift depends on: S 2p3/2 at 170.2 eV in H2S gas (as given by Jolly, 1980); C 1s at 290.84 eV in CH4 gas (as given by Wang and Chong, 2025); Al 2p3/2 at 72.7 eV from the Fermi level in aluminium (as given by Preobrajenski et al., 2021), with HSE06 made to match r²SCAN on AlCl3 gas instead; O 1s at 539.9 eV in H2O gas (as given by Ozaki et al., 2016). ", "known_errors": "Our lab check was on OH, water and small molecules on oxides, half of them on TiO₂. r²SCAN missed 14 measured shifts between two lines of one element in one sample by 0.30 eV on average, or 11% of their mean size (HSE06 by 0.31 eV and PBEsol by 0.29 eV), and by 1.1 at most, and had the right sign in 14 of the 14 of 0.2 eV or more. It missed 4 distances between lines of unlike elements by 0.34 eV on average, or 0.16% (HSE06 by 0.26 eV and PBEsol by 0.53 eV), and by 0.5 at most. That met our own marks. It had no case like this one, with such a species on this sort of substrate, so these values' errors may be larger. The scale of Al is set in a metallic crystal, and carries over to other materials less well. On such scales r²SCAN's binding energies of gases were off from measurements by -0.1 to +0.1 eV for Sn, -1.2 to -0.3 eV for Ti, -1.1 to -0.3 eV for Cr, +0.3 to +0.4 eV for Fe and +0.2 to +0.9 eV for Co (at most 0.3%), and no other element was tested. A distance between such a line and another element's has that error too, and shifts between like compounds should be surer. On the molecules by which we chose the PAW files, r²SCAN's shifts differed on average from those of all-electron PySCF, whose whole core relaxes, by 0.29 eV for S (6%; 6 molecules; 0.05 eV in the final-state part alone), 0.05 eV for C (1%; 10 molecules; 0.03 eV in the final-state part alone), 0.15 eV for Al (6%; 6 molecules; 0.09 eV in the final-state part alone) and 0.03 eV for O (2%; 8 molecules; 0.05 eV in the final-state part alone). In tests on a few insulators and semiconductors, a line moved by 0.03 eV on average and 0.16 at most with the holes twice as far apart, at the same coverage (21 holes, in PBEsol); by 0.03 eV on average and 0.10 at most with a thicker slab (9 holes, in PBEsol); by 0.01 eV on average and 0.08 at most with a finer k-mesh (15 holes, in PBEsol); by 0.03 eV on average and 0.13 at most with a cutoff of 600 eV and exact projectors (9 holes, in r²SCAN). Between our thin slabs of one compound, the distance of the substrate's own lines from each other varies by up to about 0.4 eV (0.7 in SrTiO₃). No shift of a surface species from a free molecule was checked against measurements, and such a one also has the error of the face's vacuum level. The lines are for this coverage, and include the field of the species in the other cells. In three PBEsol tests outside metals, a quarter of the coverage moved a line by 0.14 to 0.37 eV, or 14 to 27% of the species' change to the vacuum level. A line also depends on its structure: bonds 0.02 Å shorter moved one molecule's Hf 4f by 0.22 eV.", "substrate": {"about": "Its own lines are of a hole on one atom near the clean slab's middle, which is only 4 Å under its outermost atoms, moved by their initial-state shifts to the mean of that element's atoms there.", "binding_energy_eV": {"Al 2p3/2": {"r²SCAN": 77.52, "HSE06": 77.42, "PBEsol": 77.28}, "O 1s": {"r²SCAN": 534.24, "HSE06": 534.16, "PBEsol": 534.34}}, "standard_deviation_of_those_atoms'_levels_in_r²SCAN_eV": {"Al": 0.13, "O": 0.04}, "electronic_permittivity_in_the_slab's_middle_in_r²SCAN": 3.1, "change_of_the_vacuum_level_from_the_clean_face's_in_r²SCAN_eV": 0.49}, "lines": [{"line": "S 2p3/2", "atom": "S1", "which_is": "S in C2H5S, bonded to C, and to Al of the surface", "atoms_like_it_with_itself": 1, "bond_lengths_ang": {"C": [1.83], "surface Al": [2.54]}, "hydrogen_bonds": ["accepted from O, 2.15 Å from the H", "accepted from O, 2.52 Å from the H"], "height_over_the_clean_face's_outermost_heavy_atom_ang": 1.2, "binding_energy_eV": {"r²SCAN": 165.31, "HSE06": 165.31, "PBEsol": 165.49}, "shifts": [{"from": "free EtSH's S bonded to H and C", "eV": {"r²SCAN": -3.86, "HSE06": -3.88, "PBEsol": -3.73}, "initial-state_part_in_r²SCAN_eV": -2.05, "final-state_part_in_r²SCAN_eV": -1.81}], "in_r²SCAN": {"bader_charge_without_and_with_the_hole_e": [-0.71, -0.38], "species'_gain_of_bader_electrons_with_the_hole": 0.23, "correction_for_the_hole's_images_already_included_eV": 2.36}}, {"line": "C 1s", "atom": "C2", "which_is": "C in C2H5S, bonded to 2 H, C and S", "atoms_like_it_with_itself": 1, "bond_lengths_ang": {"H": [1.09, 1.09], "C": [1.52], "S": [1.83]}, "height_over_the_clean_face's_outermost_heavy_atom_ang": 2.4, "binding_energy_eV": {"r²SCAN": 289.19, "HSE06": 289.19, "PBEsol": 289.22}, "shifts": [{"from": "free EtSH's C bonded to 2 H, C and S", "eV": {"r²SCAN": -2.35, "HSE06": -2.37, "PBEsol": -2.36}, "initial-state_part_in_r²SCAN_eV": -1.1, "final-state_part_in_r²SCAN_eV": -1.25}], "in_r²SCAN": {"bader_charge_without_and_with_the_hole_e": [-0.08, -1.07], "species'_gain_of_bader_electrons_with_the_hole": 0.15, "correction_for_the_hole's_images_already_included_eV": 2.48}}, {"line": "C 1s", "atom": "C3", "which_is": "C in C2H5S, bonded to 3 H and C", "atoms_like_it_with_itself": 1, "bond_lengths_ang": {"H": [1.09, 1.09, 1.1], "C": [1.52]}, "height_over_the_clean_face's_outermost_heavy_atom_ang": 3.2, "binding_energy_eV": {"r²SCAN": 289.17, "HSE06": 289.16, "PBEsol": 289.17}, "shifts": [{"from": "free EtSH's C bonded to 3 H and C", "eV": {"r²SCAN": -1.73, "HSE06": -1.74, "PBEsol": -1.75}, "initial-state_part_in_r²SCAN_eV": -0.71, "final-state_part_in_r²SCAN_eV": -1.02}], "in_r²SCAN": {"bader_charge_without_and_with_the_hole_e": [0.05, -1.08], "species'_gain_of_bader_electrons_with_the_hole": 0.11, "correction_for_the_hole's_images_already_included_eV": 2.61}}, {"line": "Al 2p3/2", "atom": "Al4", "which_is": "surface Al bonded to 5 O, and to S of the species", "atoms_like_it_with_itself": 1, "bond_lengths_ang": {"O": [1.81, 1.82, 1.93, 1.93, 1.96], "species S": [2.54]}, "height_over_the_clean_face's_outermost_heavy_atom_ang": -0.8, "binding_energy_eV": {"r²SCAN": 77.72, "HSE06": 77.64, "PBEsol": 77.48}, "shifts": [{"from": "the substrate's own line", "eV": {"r²SCAN": 0.19, "HSE06": 0.22, "PBEsol": 0.2}, "initial-state_part_in_r²SCAN_eV": 0.29, "final-state_part_in_r²SCAN_eV": -0.1}], "in_r²SCAN": {"bader_charge_without_and_with_the_hole_e": [2.47, 2.76], "correction_for_the_hole's_images_already_included_eV": 2.17}}, {"line": "Al 2p3/2", "atom": "Al5", "which_is": "surface Al bonded to 5 O", "atoms_like_it_with_itself": 1, "bond_lengths_ang": {"O": [1.79, 1.84, 1.85, 1.89, 1.93]}, "height_over_the_clean_face's_outermost_heavy_atom_ang": -1.4, "binding_energy_eV": {"r²SCAN": 77.94, "HSE06": 77.87, "PBEsol": 77.7}, "shifts": [{"from": "the substrate's own line", "eV": {"r²SCAN": 0.42, "HSE06": 0.46, "PBEsol": 0.42}, "initial-state_part_in_r²SCAN_eV": 0.32, "final-state_part_in_r²SCAN_eV": 0.1}], "in_r²SCAN": {"bader_charge_without_and_with_the_hole_e": [2.49, 2.91], "correction_for_the_hole's_images_already_included_eV": 2.12}}], "agreement_of_the_functionals": {"shifts_whose_sign_they_agree_on": 5, "shifts_whose_sign_they_disagree_on": 0, "their_mean_span": "0.05 eV, or 3% of the shifts' mean size"}, "clean_face's_top_atoms'_binding_energies_in_r²SCAN_eV": ["Al bonded to 6 O, 0.9 Å deep: 77.47", "Al bonded to 6 O, 1.2 Å deep: 77.80"], "structure": {"about": "In Å, with z along the outward normal. The atoms with lines are numbered, and the rest of the species and the slab's nearest atoms follow.", "cell_ang": [[12.576, 0.0, 0.0], [-6.288, 10.891, 0.0], [0.0, 0.0, 21.0]], "atoms": ["S1 0.00 0.00 0.00", "C2 -1.05 -0.93 1.18", "C3 -0.26 -1.96 1.97", "Al4 0.16 -1.43 -2.09", "Al5 -1.75 0.71 -2.63", "H -0.90 -2.49 2.68", "H 0.20 -2.71 1.32", "H 0.55 -1.49 2.52", "H -1.87 -1.40 0.64", "H -1.48 -0.20 1.87", "O -3.28 1.13 -3.46", "O -1.00 -2.57 -1.29", "O 1.73 -1.95 -1.34", "O -1.22 -0.91 -3.33", "O -0.47 1.78 -3.42", "O -1.78 2.03 -1.29", "O 1.24 -0.44 -3.34", "O -2.81 -0.27 -1.34", "O 0.43 -2.85 -3.42", "H -0.66 -2.87 -0.45", "H -2.70 0.15 -0.49", "H -1.26 1.65 -0.54", "H 1.82 -1.65 -0.43", "H -3.09 -2.38 -1.24", "H 1.12 1.97 -1.10", "Al 0.17 -1.42 -4.70", "Al -4.39 0.15 -2.17", "Al -0.74 -4.03 -2.50", "Al 2.87 -0.90 -2.47", "Al -0.72 3.24 -2.14", "H 2.72 0.42 -0.38", "H 1.39 -3.93 -1.23", "O 2.58 0.62 -1.31", "H -4.01 2.31 -1.24"]}, "run_times": ["the ground state of a slab in VASP, in PBEsol and then r²SCAN and then HSE06, with its answer to a field (160 atoms): 2,091 s on 16 vCPUs (AMD EPYC).", "a core hole of a slab in VASP, in PBEsol and then r²SCAN and then HSE06, 5 runs (160 atoms): 597 to 1,026 s each on 16 vCPUs (AMD EPYC, Intel Xeon)."]}